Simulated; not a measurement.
{"formula": "Ca2LuSbO6", "space_group": "R-3", "property": "effective masses", "method": {"name": "r²SCAN without spin–orbit coupling or phonons, as the bare bands' conductivity masses, averaged over each edge's carriers at 300 K", "program": "The DFT code and BoltzTraP2 26.3.1", "known_error": "In our tests against HSE06 with spin–orbit coupling, r²SCAN's mean masses were 8% off for the electrons of 12 semiconductors and 13% off for the holes of nine, which were mostly too light."}, "notes": ["A carrier's mass is the harmonic mean over directions.", "The distance to the next band is the least at one k-point, among the states within 0.1 eV of the edge.", "r²SCAN puts lutetium's filled 4f level too high, so it may form the valence top here or mix into it, where a real crystal's doesn't.", "Coordinates of k are in the reciprocal axes of the conventional cell.", "The remaining notes are on the crystal's structure and ground state.", "The gap in r²SCAN is typically 20 to 30% too narrow, by our tests.", "With spin–orbit coupling a gap in r²SCAN is usually too narrow, so it needn't be nearer the real one than the gap without."], "values": {"electron_mass_mₑ": 0.43, "electron_masses_by_direction_mₑ": {"in the ab plane": 0.45, "along c": 0.4}, "electron_density_of_states_mass_mₑ": 0.43, "effective_density_of_conduction_states_at_300_K_per_cm3": 7e+18, "conduction_bottom_at": "Γ", "distance_to_the_next_conduction_band_eV": 1.54, "hole_mass_mₑ": 2.0, "hole_masses_by_direction_mₑ": {"in the ab plane": 2.0, "along c": 2.0}, "hole_density_of_states_mass_mₑ": 4.4, "effective_density_of_valence_states_at_300_K_per_cm3": 2.3e+20, "valence_top_at": "zone-boundary point k = (0.5, 0, 0.5)", "distance_to_the_next_valence_band_eV": 0.11}, "structure": {"cell": {"a": 5.711, "c": 13.85}, "sites": [["Ca", "6c", 0, 0, 0.2668], ["Lu", "3a", 0, 0, 0], ["Sb", "3b", 0, 0, 0.5], ["O", "18f", 0.0273, 0.4177, 0.2506]], "relaxed_in": "r²SCAN", "starting_structure": "a calculated one, made by putting other elements into a structure from the Materials Project or the Crystallography Open Database and relaxing it with the learned potential PET-OMat"}, "ground_state": {"method": "r²SCAN", "program": "dft", "energy_above_hull_meV_per_atom": 27, "magnetic_order": "none"}, "notes_on_the_results": {"notes": ["The remaining notes are on the crystal's structure and ground state.", "The crystal lies 27 meV per atom above another structure of this formula, one from our own calculations in space group P2_1/c."]}, "run_times": {"this_property": ["r²SCAN single point with band energies (10 atoms, 4×4×4 k-mesh, bands at 74 k-points): 12 s on 4 vCPUs (Intel Xeon).", "r²SCAN single point with band energies, 4 runs (10 atoms, 4×4×4 k-mesh): from 9 s (bands at 320 k-points) to 22 s (bands at 265 k-points) on 16 vCPUs (Intel Xeon), summing to 56 s.", "BoltzTraP2, band interpolation and Boltzmann transport (10 atoms, 5 bands, 590 irreducible k-points): 7 s on 4 vCPUs (AMD EPYC).", "Together these used 16 vCPU-minutes."]}}